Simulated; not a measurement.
{"formula": "AgRh4Te8", "space_group": "F-43m", "property": "relaxed structure and formation energy", "method": {"name": "r²SCAN+rVV10", "program": "dft"}, "notes": ["A learned potential took the relaxation's first steps, and DFT finished it. No distortion of lower symmetry was looked for, except any that an order of spins or orbitals brings, so the crystal may be unstable against one.", "The values with spin–orbit coupling rest on a further run, with no atom moved. All the others leave it out.", "The hull is built from a list of measured and predicted phases of these elements, in the same method. Most of those were relaxed by a learned potential and then loosely by DFT, which in a few left the potential's cell as it was.", "In our tests the cohesive energies of 22 transition metals missed by 0.4 eV per atom on average, and a compound carries its elements' errors in proportion.", "The states at the Fermi level are averaged over about 0.1 eV.", "A label such as Te1 counts that element's sites, in the structure's order.", "The formation energy is relative to fcc Ag, fcc Rh and trigonal Te.", "Our list of phases has no other structure of this formula, so none was compared."], "values": {"formation_energy_eV_per_atom": -0.371, "energy_above_hull_meV_per_atom": 71, "cohesive_energy_eV_per_atom": 3.95, "band_gap_eV": 0.0, "states_at_fermi_level_per_eV_per_atom": 0.57, "unenhanced_sommerfeld_coefficient_mJ_per_K2_per_mol_of_atoms": 1.35, "density_g_per_cm3": 7.49, "volume_Å3_per_atom": 26.28, "magnetic_order": "none", "formation_energy_with_spin_orbit_eV_per_atom": -0.374, "band_gap_with_spin_orbit_eV": 0.0, "states_at_fermi_level_with_spin_orbit_per_eV_per_atom": 0.46, "dimensions_of_bonding": 3, "is_polar": false, "nearest_neighbours_Å": {"Rh–Te": 2.64, "Ag–Te": 2.67}, "neighbours": {"Ag": "4 Te at 2.67 Å [AgTe₄ tetrahedron]", "Rh": "6 Te (3 at 2.64 and 3 at 2.65 Å) [RhTe₆ octahedron, angles 82 to 96°]", "Te1": "3 Rh at 2.65 Å and 1 Ag at 2.67 Å", "Te2": "3 Rh at 2.64 Å"}, "shortest_distances_of_other_pairs_Å": {"Rh–Rh": 3.86}, "lowest_mixture_of_other_formulas": [{"formula": "RhTe2", "space_group": "C2/m", "share_of_atoms": 0.923, "formation_energy_eV_per_atom": -0.479, "structure_is_by_analogy": true}, {"formula": "Ag", "share_of_atoms": 0.077}], "energy_above_that_mixture_meV_per_atom": 71}, "structure": {"cell": {"a": 11.097}, "sites": [["Ag", "4a", 0, 0, 0], ["Rh", "16e", 0.3769, 0.3769, 0.3769], ["Te", "16e", 0.1392, 0.1392, 0.1392], ["Te", "16e", 0.6146, 0.6146, 0.6146]], "relaxed_in": "r²SCAN+rVV10", "before_relaxation": {"source": "a calculated one from the Alexandria database", "space_group": "F-43m", "cell": {"a": 11.269}, "sites": [["Ag", "4a", 0, 0, 0], ["Rh", "16e", 0.3767, 0.3767, 0.3767], ["Te", "16e", 0.1401, 0.1401, 0.1401], ["Te", "16e", 0.6119, 0.6119, 0.6119]]}}, "notes_on_the_results": {"notes": ["Through its 4 Te, Ag shares corners with 12 Rh. Through its 6 Te, Rh shares edges with 6 Rh, and corners with 3 Ag.", "The RhTe₂ in the mixture lies 24 meV per atom below a measured form, which is in space group Pa-3 (COD 4124648).", "No lower state came from starting with parallel or opposed spins."], "on_the_method": {"known_error": "On compounds with a large volume per atom in our tests, it missed measured formation enthalpies by 0.06 eV per atom and volumes by 1.7% on average. Its competing phases and elements may have used any of our builds. Put on one zero, their energies agreed within 0.13 meV per atom in nine of ten, but about one magnetic run in fifty ended in another state."}}, "run_times": {"relaxation_and_ground_state": ["The learned potential PET-MAD, first guess at the structure, which DFT may not use (13 atoms): 10 s on 4 vCPUs (Intel Xeon).", "r²SCAN+rVV10 single point, 7 runs (13 atoms): from 19 s (128 k-points, light settings) to 48 s (7×7×7 k-mesh) on 4 vCPUs (Intel Xeon), summing to 3.7 min.", "r²SCAN+rVV10 single point, 4 runs (spin-polarised, light settings): from 9 s (13 atoms, 5×5×5 k-mesh) to 42 s (26 atoms, 64 k-points) on 16 vCPUs, summing to 2.0 min.", "r²SCAN+rVV10 relaxation (13 atoms, 5×5×5 k-mesh, 5 steps): 7 s on 16 vCPUs (AMD EPYC).", "r²SCAN+rVV10 single point with band energies (13 atoms, 5×5×5 k-mesh, bands at 47 k-points): 9 s on 16 vCPUs (AMD EPYC).", "r²SCAN+rVV10 single point with density of states (13 atoms, 4×4×4 k-mesh, 8×8×8 k-mesh for the density of states): 12 s on 16 vCPUs (Intel Xeon).", "r²SCAN+rVV10+SOC single point with density of states (13 atoms, 4×4×4 k-mesh, 8×8×8 k-mesh for the density of states): 38 s on 16 vCPUs (Intel Xeon).", "Together these used 65 vCPU-minutes."]}}